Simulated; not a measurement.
{"series": "Monolayers with W as an interstitial", "what_changes": "the host", "about": "These values are gathered from the members' own records, and the series may have further members that aren't given here. A pair of members is compared in the methods that have both. The methods disagree on it if two put it in opposite orders, each by more than any stated margin, and it's otherwise too close to tell if one is within that margin. Signs are counted likewise. A percentage is null where the mean size is within the margin. Agreement between methods doesn't show that they're right.", "quantities": [{"quantity": "the neutral defect's formation energy, with every element from its own phase, in eV", "methods_and_checks": ["Plane-wave DFT, of single defects or pairs in free-standing monolayers, in cells of 72 to 252 sites at Γ, with no spin–orbit coupling. Each charge's lowest shape and spin was searched for, and charged cells are corrected to a lone defect. HSE06, r²SCAN+rVV10 and rev-vdW-DF2 are relaxed on their own lattices. The screened hybrid, whose exact exchange follows the sheet's screening, is a single point on HSE06's structure. X_Y is X on a site of Y, v a vacancy, ad an adatom and i an interstitial. The levels missed their lab check, by about 15% of the gap against 12 that were measured on substrates, and ordered those no better than chance. HSE06's type of doping was right in 24 of 26 cases. No formation energy was checked against a measurement."], "members": [{"member": "W_i in MoS₂", "note": "At the charge 0 the same atoms were 1.2 eV lower as another defect, in HSE06, which isn't counted.", "HSE06": 5.0, "r²SCAN+rVV10": 4.87, "rev-vdW-DF2": 4.75}, {"member": "W_i in WS₂", "note": "At the charge 0 the same atoms were 1.6 eV lower as another defect, in HSE06, which isn't counted.", "HSE06": 5.9, "r²SCAN+rVV10": 5.79, "rev-vdW-DF2": 5.53}, {"member": "W_i in WSe₂", "note": "At the charge 0 the same atoms were 1.5 eV lower as another defect, in HSE06, which isn't counted.", "HSE06": 5.69, "r²SCAN+rVV10": 5.69, "rev-vdW-DF2": 5.59}, {"member": "W_i in MoSe₂", "note": "At the charge 0 the same atoms were 1.0 eV lower as another defect, in HSE06, which isn't counted.", "HSE06": 4.94, "r²SCAN+rVV10": 5.06, "rev-vdW-DF2": 5.02}, {"member": "W_i in MoTe₂", "HSE06": 2.42, "r²SCAN+rVV10": 2.66, "rev-vdW-DF2": 2.65}, {"member": "W_i in InSe", "note": "At the charge 0 the same atoms were 0.2 eV lower as another defect, in HSE06, which isn't counted.", "HSE06": 4.56, "r²SCAN+rVV10": 4.75, "rev-vdW-DF2": 4.68}, {"member": "W_i in HfS₂", "note": "The defect overlaps its images, so this value depends on the cell's size. In r²SCAN+rVV10 it moves by +0.12 eV from Γ to the zone's boundary. At the charge 0 the same atoms were 0.3 eV lower as another defect, in HSE06, which isn't counted.", "HSE06": 4.12, "r²SCAN+rVV10": 4.28, "rev-vdW-DF2": 3.76}, {"member": "W_i in PtSe₂", "note": "The defect overlaps its images, so this value depends on the cell's size. In r²SCAN+rVV10 it moves by +0.15 eV from Γ to the zone's boundary. At the charge 0, r²SCAN+rVV10 has another shape or spin than HSE06, and rev-vdW-DF2 starts from that. At the charge 0 the same atoms were 0.9 eV lower as another defect, in HSE06, which isn't counted.", "HSE06": 2.68, "r²SCAN+rVV10": 2.74, "rev-vdW-DF2": 2.63}, {"member": "W_i in SnS₂", "note": "At the charge 0 the same atoms were 2.0 eV lower as another defect, in HSE06, which isn't counted.", "HSE06": 2.41, "r²SCAN+rVV10": 2.7, "rev-vdW-DF2": 1.96}, {"member": "W_i in WSi₂N₄", "note": "At the charge 0 the same atoms were 3.0 eV lower as another defect, in HSE06, which isn't counted.", "HSE06": 10.61, "r²SCAN+rVV10": 10.46, "rev-vdW-DF2": 9.82}, {"member": "W_i in WSSe", "note": "At the charge 0 the same atoms were 2.0 eV lower as another defect, in HSE06, which isn't counted.", "HSE06": 6.06, "r²SCAN+rVV10": 5.95, "rev-vdW-DF2": 5.67}, {"member": "W_i in WTe₂", "HSE06": 2.34, "r²SCAN+rVV10": 2.43, "rev-vdW-DF2": 2.46}], "agreement": {"margin": 0.1, "all methods": {"on_each_member's_sign": {"agree": 12, "disagree": 0}, "on_each_pair's_order": {"agree": 57, "disagree": 1, "too_close_to_tell": 8}}, "r²SCAN+rVV10 against HSE06": {"on_each_member's_sign": {"agree": 12, "disagree": 0}, "on_each_pair's_order": {"agree": 59, "disagree": 0, "too_close_to_tell": 7}, "mean_difference": 0.0542, "mean_absolute_difference_as_percent_of_the_mean_size": 2.9, "mean_absolute_difference_in_changes_between_members_as_percent_of_their_mean_size": 7.2}, "rev-vdW-DF2 against HSE06": {"on_each_member's_sign": {"agree": 12, "disagree": 0}, "on_each_pair's_order": {"agree": 58, "disagree": 0, "too_close_to_tell": 8}, "mean_difference": -0.184, "mean_absolute_difference_as_percent_of_the_mean_size": 5.8, "mean_absolute_difference_in_changes_between_members_as_percent_of_their_mean_size": 14.0}}}, {"quantity": "the (+1/0) level, in eV above the middle of each method's own gap", "methods_and_checks": ["Plane-wave DFT, of single defects or pairs in free-standing monolayers, in cells of 72 to 252 sites at Γ, with no spin–orbit coupling. Each charge's lowest shape and spin was searched for, and charged cells are corrected to a lone defect. HSE06, r²SCAN+rVV10 and rev-vdW-DF2 are relaxed on their own lattices. The screened hybrid, whose exact exchange follows the sheet's screening, is a single point on HSE06's structure. X_Y is X on a site of Y, v a vacancy, ad an adatom and i an interstitial. The levels missed their lab check, by about 15% of the gap against 12 that were measured on substrates, and ordered those no better than chance. HSE06's type of doping was right in 24 of 26 cases. No formation energy was checked against a measurement."], "members": [{"member": "W_i in MoS₂", "note": "HSE06's gap is 2.22 eV. At the charge 0 the same atoms were 1.2 eV lower as another defect, in HSE06, which isn't counted.", "HSE06": -0.76, "screened hybrid": -0.73, "r²SCAN+rVV10": -0.7, "rev-vdW-DF2": -0.74}, {"member": "W_i in WS₂", "note": "HSE06's gap is 2.36 eV. At the charge 0 the same atoms were 1.6 eV lower as another defect, in HSE06, which isn't counted.", "HSE06": -1.01, "screened hybrid": -0.97, "r²SCAN+rVV10": -0.92, "rev-vdW-DF2": -0.96}, {"member": "W_i in WSe₂", "note": "HSE06's gap is 2.08 eV. At the charge 0 the same atoms were 1.5 eV lower as another defect, in HSE06, which isn't counted.", "HSE06": -0.51, "screened hybrid": -0.48, "r²SCAN+rVV10": -0.48, "rev-vdW-DF2": -0.55}, {"member": "W_i in MoSe₂", "note": "HSE06's gap is 1.98 eV. At the charge 0 the same atoms were 1.0 eV lower as another defect, in HSE06, which isn't counted.", "HSE06": -0.39, "screened hybrid": -0.36, "r²SCAN+rVV10": -0.37, "rev-vdW-DF2": -0.44}, {"member": "W_i in MoTe₂", "note": "HSE06's gap is 1.57 eV.", "HSE06": -0.4, "screened hybrid": -0.32, "r²SCAN+rVV10": -0.34, "rev-vdW-DF2": -0.41}, {"member": "W_i in InSe", "note": "HSE06's gap is 2.27 eV. At the charge 0 the same atoms were 0.2 eV lower as another defect, in HSE06, which isn't counted.", "HSE06": -0.14, "screened hybrid": -0.14, "r²SCAN+rVV10": -0.31, "rev-vdW-DF2": -0.27}, {"member": "W_i in HfS₂", "note": "HSE06's gap is 2.18 eV. At the charge 0 the same atoms were 0.3 eV lower as another defect, in HSE06, which isn't counted.", "HSE06": 0.34, "screened hybrid": 0.32, "r²SCAN+rVV10": 0.23, "rev-vdW-DF2": 0.09}, {"member": "W_i in PtSe₂", "note": "HSE06's gap is 1.98 eV. At the charge 0, r²SCAN+rVV10 has another shape or spin than HSE06, and rev-vdW-DF2 starts from that. At the charge 0 the same atoms were 0.9 eV lower as another defect, in HSE06, which isn't counted.", "HSE06": -0.23, "screened hybrid": -0.19, "r²SCAN+rVV10": -0.2, "rev-vdW-DF2": -0.17}, {"member": "W_i in SnS₂", "note": "HSE06's gap is 2.52 eV. At the charge 0 the same atoms were 2.0 eV lower as another defect, in HSE06, which isn't counted. This interstitial is highly metastable, and pushes one of the host's atoms off its site at only some charges. Each form is the lowest that stayed inside the sheet, so its levels and its stable and mid-gap charges may join different centres, and depend on which forms count.", "HSE06": 0.23, "screened hybrid": 0.25, "r²SCAN+rVV10": 0.18, "rev-vdW-DF2": 0.15}, {"member": "W_i in WSi₂N₄", "note": "HSE06's gap is 2.64 eV. At the charge 0 the same atoms were 3.0 eV lower as another defect, in HSE06, which isn't counted.", "HSE06": -0.81, "screened hybrid": -0.77, "r²SCAN+rVV10": -0.8, "rev-vdW-DF2": -0.77}, {"member": "W_i in WSSe", "note": "HSE06's gap is 2.24 eV. At the charge 0 the same atoms were 2.0 eV lower as another defect, in HSE06, which isn't counted.", "HSE06": -0.99, "screened hybrid": -0.94, "r²SCAN+rVV10": -0.91, "rev-vdW-DF2": -0.91}, {"member": "W_i in WTe₂", "note": "HSE06's gap is 1.53 eV.", "HSE06": -0.46, "screened hybrid": -0.41, "r²SCAN+rVV10": -0.42, "rev-vdW-DF2": -0.46}], "agreement": {"margin": 0.1, "all methods": {"on_each_member's_sign": {"agree": 11, "disagree": 0, "too_close_to_tell": 1}, "on_each_pair's_order": {"agree": 56, "disagree": 0, "too_close_to_tell": 10}}, "screened hybrid against HSE06": {"on_each_member's_sign": {"agree": 12, "disagree": 0}, "on_each_pair's_order": {"agree": 58, "disagree": 0, "too_close_to_tell": 8}, "mean_difference": 0.0325, "mean_absolute_difference_as_percent_of_the_mean_size": 6.9, "mean_absolute_difference_in_changes_between_members_as_percent_of_their_mean_size": 5.5}, "r²SCAN+rVV10 against HSE06": {"on_each_member's_sign": {"agree": 12, "disagree": 0}, "on_each_pair's_order": {"agree": 56, "disagree": 0, "too_close_to_tell": 10}, "mean_difference": 0.0075, "mean_absolute_difference_as_percent_of_the_mean_size": 12.0, "mean_absolute_difference_in_changes_between_members_as_percent_of_their_mean_size": 16.8}, "rev-vdW-DF2 against HSE06": {"on_each_member's_sign": {"agree": 11, "disagree": 0, "too_close_to_tell": 1}, "on_each_pair's_order": {"agree": 58, "disagree": 0, "too_close_to_tell": 8}, "mean_difference": -0.0258, "mean_absolute_difference_as_percent_of_the_mean_size": 12.9, "mean_absolute_difference_in_changes_between_members_as_percent_of_their_mean_size": 20.5}}}, {"quantity": "the (0/-1) level, in eV above the middle of each method's own gap", "methods_and_checks": ["Plane-wave DFT, of single defects or pairs in free-standing monolayers, in cells of 72 to 252 sites at Γ, with no spin–orbit coupling. Each charge's lowest shape and spin was searched for, and charged cells are corrected to a lone defect. HSE06, r²SCAN+rVV10 and rev-vdW-DF2 are relaxed on their own lattices. The screened hybrid, whose exact exchange follows the sheet's screening, is a single point on HSE06's structure. X_Y is X on a site of Y, v a vacancy, ad an adatom and i an interstitial. The levels missed their lab check, by about 15% of the gap against 12 that were measured on substrates, and ordered those no better than chance. HSE06's type of doping was right in 24 of 26 cases. No formation energy was checked against a measurement."], "members": [{"member": "W_i in MoS₂", "note": "HSE06's gap is 2.22 eV. At the charge 0 the same atoms were 1.2 eV lower as another defect, in HSE06, which isn't counted.", "HSE06": 1.25, "screened hybrid": 1.24, "r²SCAN+rVV10": 1.19, "rev-vdW-DF2": 1.16}, {"member": "W_i in WS₂", "note": "HSE06's gap is 2.36 eV. At the charge 0 the same atoms were 1.6 eV lower as another defect, in HSE06, which isn't counted.", "HSE06": 1.29, "screened hybrid": 1.28, "r²SCAN+rVV10": 1.25, "rev-vdW-DF2": 1.22}, {"member": "W_i in WSe₂", "note": "HSE06's gap is 2.08 eV. At the charge 0 the same atoms were 1.5 eV lower as another defect, in HSE06, which isn't counted.", "HSE06": 0.83, "screened hybrid": 0.85, "r²SCAN+rVV10": 0.82, "rev-vdW-DF2": 0.79}, {"member": "W_i in MoSe₂", "note": "HSE06's gap is 1.98 eV. At the charge 0 the same atoms were 1.0 eV lower as another defect, in HSE06, which isn't counted.", "HSE06": 0.67, "screened hybrid": 0.75, "r²SCAN+rVV10": 0.73, "rev-vdW-DF2": 0.75}, {"member": "W_i in MoTe₂", "note": "HSE06's gap is 1.57 eV.", "HSE06": 0.46, "screened hybrid": 0.54, "r²SCAN+rVV10": 0.53, "rev-vdW-DF2": 0.58}, {"member": "W_i in InSe", "note": "HSE06's gap is 2.27 eV. At the charge 0 the same atoms were 0.2 eV lower as another defect, in HSE06, which isn't counted. At the charge -1 the same atoms were 0.2 eV lower as another defect, in r²SCAN+rVV10, which isn't counted.", "HSE06": 1.21, "screened hybrid": 1.21, "r²SCAN+rVV10": 1.02, "rev-vdW-DF2": 0.97}, {"member": "W_i in HfS₂", "note": "HSE06's gap is 2.18 eV. At the charge 0 the same atoms were 0.3 eV lower as another defect, in HSE06, which isn't counted.", "HSE06": 1.22, "screened hybrid": 1.14, "r²SCAN+rVV10": 1.06}, {"member": "W_i in PtSe₂", "note": "HSE06's gap is 1.98 eV. At the charge 0, r²SCAN+rVV10 has another shape or spin than HSE06, and rev-vdW-DF2 starts from that. At the charge -1, r²SCAN+rVV10 has another shape or spin than HSE06, and rev-vdW-DF2 starts from that. At the charge 0 the same atoms were 0.9 eV lower as another defect, in HSE06, which isn't counted. At the charge -1 the same atoms were 0.7 eV lower as another defect, in r²SCAN+rVV10's rough search, which isn't counted.", "HSE06": 0.85, "screened hybrid": 0.84, "r²SCAN+rVV10": 0.83, "rev-vdW-DF2": 0.69}, {"member": "W_i in SnS₂", "note": "HSE06's gap is 2.52 eV. At the charge -1 the carrier is lower when spread over the cell in r²SCAN+rVV10, where a higher state that holds it is counted. At the charge 0 the same atoms were 2.0 eV lower as another defect, in HSE06, which isn't counted. At the charge -1 the same atoms were 0.6 eV lower as another defect, in r²SCAN+rVV10's rough search, which isn't counted. This interstitial is highly metastable, and pushes one of the host's atoms off its site at only some charges. Each form is the lowest that stayed inside the sheet, so its levels and its stable and mid-gap charges may join different centres, and depend on which forms count.", "HSE06": 1.58, "screened hybrid": 1.69, "r²SCAN+rVV10": 1.46, "rev-vdW-DF2": 0.91}, {"member": "W_i in WSi₂N₄", "note": "HSE06's gap is 2.64 eV. At the charge 0 the same atoms were 3.0 eV lower as another defect, in HSE06, which isn't counted.", "HSE06": 0.96, "screened hybrid": 0.93, "r²SCAN+rVV10": 0.82, "rev-vdW-DF2": 0.85}, {"member": "W_i in WSSe", "note": "Its atoms didn't stay as named."}, {"member": "W_i in WTe₂", "note": "HSE06's gap is 1.53 eV.", "HSE06": 0.62, "screened hybrid": 0.64, "r²SCAN+rVV10": 0.62, "rev-vdW-DF2": 0.63}], "agreement": {"margin": 0.1, "all methods": {"on_each_member's_sign": {"agree": 11, "disagree": 0}, "on_each_pair's_order": {"agree": 36, "disagree": 2, "too_close_to_tell": 17}}, "screened hybrid against HSE06": {"on_each_member's_sign": {"agree": 11, "disagree": 0}, "on_each_pair's_order": {"agree": 42, "disagree": 0, "too_close_to_tell": 13}, "mean_difference": 0.0155, "mean_absolute_difference_as_percent_of_the_mean_size": 4.1, "mean_absolute_difference_in_changes_between_members_as_percent_of_their_mean_size": 15.7}, "r²SCAN+rVV10 against HSE06": {"on_each_member's_sign": {"agree": 11, "disagree": 0}, "on_each_pair's_order": {"agree": 41, "disagree": 0, "too_close_to_tell": 14}, "mean_difference": -0.0555, "mean_absolute_difference_as_percent_of_the_mean_size": 8.0, "mean_absolute_difference_in_changes_between_members_as_percent_of_their_mean_size": 25.6}, "rev-vdW-DF2 against HSE06": {"on_each_member's_sign": {"agree": 10, "disagree": 0}, "on_each_pair's_order": {"agree": 30, "disagree": 2, "too_close_to_tell": 13}, "mean_difference": -0.117, "mean_absolute_difference_as_percent_of_the_mean_size": 16.4, "mean_absolute_difference_in_changes_between_members_as_percent_of_their_mean_size": 55.1}}}]}